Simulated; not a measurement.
{"formula": "YAuZn", "space_group": "P6_3/mmc", "property": "orbital make-up of the electronic states", "method": {"name": "r²SCAN, with Löwdin's projections of the states", "program": "our DFT code", "known_error": "In our tests on 61 crystals, our DFT code and VASP agreed within 0.05 eV on a centre and 1 point on a share nine times in ten, but another choice of orbitals often changes a share by 10 to 60% of itself, and typically moves a centre by 0.1 eV, or by 0.3 for an early metal's d and 0.7 for a metal's p."}, "notes": ["Our DFT code projects the states on free atoms' orbitals, made orthogonal by Löwdin's method, and our own script averages over energy, so counts and shares are approximate.", "A shell's centre is the mean energy of the middle 80% of its filled states, over all its element's atoms, and its marks are the means around their 10% and 90% points. Its count includes its share of the bonds, so a formally empty shell has one too.", "In our tests against measurement (in arXiv:1505.05245 and arXiv:2007.11150), r²SCAN put the d states of Zn and Cd 1.6 to 3.2 eV too high.", "Energies are from the Fermi level, and states are counted down to −12 eV, or −17 for Y 4d and Zn 3d. A shell may have gaps between its marks, so its centre is a mean and needn't be a level. Weight in a distant band can pull a mark far out, and the centre too.", "Densities of states are of both spins, and are converged to about 5%, except beside narrow peaks and in dips. Those at the Fermi level are averaged over about 0.1 eV, so beside a steep edge they take in its tail.", "The d shell of Y is wide enough to take in part of the neighbours' states, so its weight in the filled states and at the Fermi level can be too high.", "These states are calculated without spin–orbit coupling, which would split Au 5d."], "caution": "Some of these results are doubtful; see the notes after them.", "structure": {"cell": {"a": 4.518, "c": 6.974}, "sites": [["Y", "2a", 0, 0, 0], ["Au", "2c", "1/3", "2/3", 0.25], ["Zn", "2d", "1/3", "2/3", 0.75]], "relaxed_in": "r²SCAN", "starting_structure": "a calculated one from the Alexandria database"}, "values": {"filled_shells": {"Y 4d": {"electrons_per_atom": 2.3, "centre_eV": -2.4, "lower_mark_eV": -6.1, "upper_mark_eV": -0.2}, "Au 5d": {"electrons_per_atom": 9.6, "centre_eV": -4.97, "lower_mark_eV": -6.1, "upper_mark_eV": -4.3}, "Zn 3d": {"electrons_per_atom": 10.0, "centre_eV": -7.4, "lower_mark_eV": -7.6, "upper_mark_eV": -6.7}}, "states_at_the_fermi_level_per_eV_per_atom": 0.64, "mean_states_per_eV_per_atom_in_ranges_from_the_fermi_level": {"−1.5 to 0 eV": 0.49, "−0.3 to 0 eV": 0.69, "0 to 0.3 eV": 0.54, "0 to 1.5 eV": 0.55}, "shares_at_the_fermi_level_percent": {"Y 4d": 52, "Au 5d": 3, "the rest": 44}, "states_at_the_fermi_level_per_eV_per_atom_of_its_element": {"Y 4d": 1.01, "Au 5d": 0.064, "Zn 3d": 0.007}}, "ground_state": {"method": "r²SCAN", "program": "our DFT code", "energy_above_hull_meV_per_atom": 10, "magnetic_order": "none"}, "notes_on_the_results": {"notes": ["Within 1.5 eV of the Fermi level the density of states, per eV and atom and averaged over about 0.1 eV, is highest (1.01) at +0.90 eV. It stays above half of that from +0.63 to +1.08 eV. Within 1.5 eV of the Fermi level it is lowest (0.21) at −1.45 eV.", "The rest of the states lies in shells that aren't named, such as most elements' outer s, or in no orbital, as between the atoms. At the Fermi level it is so large that the named shells are a poor description. Most metals' empty p shells aren't projected on, so their neighbours' counts and shares take in part of that weight.", "The remaining notes are on the crystal's structure and ground state.", "The crystal lies 10 meV per atom above another structure of this formula, one built by analogy with a form of CeAuZn, in space group Pnma."]}, "run_times": {"this_property": ["Our DFT code, r²SCAN single point with density of states (6 atoms, 405 k-points, 2,890-point k-mesh for the density of states): 49 s on 4 vCPUs (Intel Xeon)."]}}